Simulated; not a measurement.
{"formula": "ZnAl2O4", "space_group": "Fd-3m", "property": "point defect", "of": {"defect": "Zn on Al's site"}, "method": {"name": "HSE06 supercell at one k-point, with the atoms relaxed from where r²SCAN left them after a search in PBEsol, and corrected for its size, with r²SCAN's changes of energy in a larger supercell of 182 atoms", "program": "VASP 6.6.1, with our DFT code for the band gap and the permittivities, and pydefect 0.10.1 for the correction", "known_error": "This sort of defect wasn't checked systematically, but donors' levels deeper than 0.1 eV were 0.3 eV from measured ones on average, and anion vacancies' 0.5 eV; it binds localised holes less deeply than our study in r²SCAN, by up to 2 eV in the widest gaps; those tests had no larger supercell and no relaxation in the hybrid."}, "notes": ["Charges from +1 to −1 were calculated, in a supercell of 84 atoms whose images lie 9.9 Å apart. There, at one mean-value k-point, away from Γ, VASP relaxed eleven defect structures with PBEsol, and then, with r²SCAN, the best at each charge that the defect held. A relaxation stops, often at its first step in the second functional, once it is predicted to gain under 4 meV more in the first or 8 meV in the second, and that gain is counted. One that runs out of steps may have up to 50 meV left. The size correction (after Kumagai and Oba) uses a static permittivity of 8.6.", "Each charge's spin was chosen at a k-point that splits degenerate levels, and in PBEsol unless another came close there, so a higher one may be the true one. Only the nearest neighbours are listed, so longer bonds may be left out.", "The remaining notes are on the crystal's structure and ground state.", "The gap in r²SCAN is typically 20 to 30% too narrow, by our tests."], "caution": "Some of these results are doubtful; see the notes after them.", "structure": {"origin_choice": 2, "cell": {"a": 8.079}, "sites": [["Zn", "8a", 0.125, 0.125, 0.125], ["Al", "16d", 0.5, 0.5, 0.5], ["O", "32e", 0.2641, 0.2641, 0.2641]], "relaxed_in": "r²SCAN", "starting_structure": "a measured one from the Crystallography Open Database"}, "values": {"host_band_gap_eV": 5.99, "stable_charges": [1, 0, -1], "further_charges_may_be_stable": true, "transition_levels": [{"charges": "+1/0", "above_valence_band_eV": 0.38, "below_conduction_band_eV": 5.61}, {"charges": "0/-1", "above_valence_band_eV": 1.06, "below_conduction_band_eV": 4.92}], "capture_of_a_carrier": {"charge_before": 0, "captures": "electron", "zero_phonon_line_eV": 4.92, "relaxation_energy_eV": 0.76, "mean_phonon_energy_meV": 79, "huang_rhys_factor": 9.7, "classical_barrier_to_nonradiative_capture_eV": 5.66, "emission_peak_if_radiative_eV": 4.16, "emission_width_at_300_K_eV": 0.61}}, "ground_state": {"method": "r²SCAN", "program": "our DFT code", "energy_above_hull_meV_per_atom": 0, "magnetic_order": "none"}, "notes_on_the_results": {"notes": ["VASP then relaxed the perfect cell and four of the defect's structures in HSE06, on the same lattice. The perfect cell's atoms hardly moved. The valence-band top is the perfect cell's highest level, moved by r²SCAN's step from its k-point to the true top, and the gap of 6.0 eV is HSE06's by our DFT code.", "With r²SCAN, VASP also relaxed the states that are stable or nearly so in a larger supercell, of 182 atoms whose images lie 12.8 Å apart, and corrected them likewise. That changed their energies by −0.01 eV at 0 and −0.03 eV at −1. HSE06 wasn't run in that cell, and its energies at those charges are given the same changes.", "As the Fermi level rises through the gap, the defect's charge goes from +1 to 0, then −1. (+1/0) lies 0.38 eV above the valence-band top and 5.61 eV below the conduction-band bottom. (0/−1) lies 1.06 eV above the valence-band top and 4.92 eV below the conduction-band bottom.", "Counting from the valence-band top, the study from r²SCAN's energies, in the same gap, has (0/−1) at 1.88 eV. That study's energy at a charge of 0 isn't plain r²SCAN's, whose self-interaction tends to spread a carrier. The trapped hole's energy is taken from its orbital, as calculated in the same structure without that carrier.", "At a charge of −1, it has 6 O at 2.07 Å, where Al had 6 O at 1.91 Å. At a charge of 0, with one unpaired electron and 62% of the atoms' spin on two O and one Zn, it has 6 O at 1.99 to 2.04 Å, where Al had 6 O at 1.91 Å. At a charge of +1, with two unpaired electrons and 85% of the atoms' spin on six O and one Zn, it has 6 O at 1.99 Å, where Al had 6 O at 1.91 Å.", "The defect's own relaxation in HSE06 gained 0.04 eV at +1, 0.01 eV at 0 and 0.00 eV at −1. With self-interaction taken out, the study in r²SCAN traps a hole 1.88 eV from the valence-band top, at a charge of 0. Methods can differ by half an eV or more on such a carrier, even on one structure.", "At a charge of 0 the defect can capture an electron from the conduction-band bottom, which frees 4.92 eV. The atoms then move, by 1.0 amu^½ Å in mass-weighted distance, and give 0.76 eV to phonons, so the emission peaks at 4.16 eV. Of that relaxation, 0.40 eV is the correction for the cell's size, mostly for the ions' polarisation beyond it. The motion and its forces are only those within the cell. By the forces that set off that motion, the phonons' mean energy is 79 meV, and so the Huang–Rhys factor is 9.7. That makes the band 0.58 eV wide at half its height in the cold, and 0.61 eV at 300 K. The two states' parabolas cross 5.7 eV up, which is the classical barrier to capture without light. Any error in HSE06's gap passes into these energies. Stiff modes rule the phonons' mean energy, so the Huang–Rhys factor is a lower bound. In our one test, HSE06 put the emission of C in GaN 0.6 eV too low.", "No starting structure put a second hole into the first one's distortion, so a state with two may lie lower than any here, which would deepen its level or add one.", "HSE06 often makes so wide a gap too narrow, by a few tenths of an eV or, in the widest, by over 2 eV, so levels may lie further from one edge or both than is given, and one just inside the true gap may be missed."]}, "run_times": {"this_property": ["Our DFT code, r²SCAN single point (14 atoms, 4×4×4 k-mesh): 7 s on 4 vCPUs (Intel Xeon Platinum 8488C).", "Our DFT code, HSE06 single point (14 atoms, 4×4×4 k-mesh): 12 s on 16 vCPUs (AMD EPYC).", "Our DFT code, r²SCAN single point with band energies (14 atoms, 5×5×5 k-mesh, bands at 4 k-points): 7 s on 4 vCPUs (AMD EPYC).", "Our DFT code, r²SCAN DFPT Γ-point phonons, permittivity and Born charges with their ground state (14 atoms, 4×4×4 k-mesh, further k-points of its own for the field's response): 27 s on 4 vCPUs (Intel Xeon 6975P-C).", "pydefect, finite-size charge corrections, 23 runs: 2 to 5 s each on 4 vCPUs, summing to 61 s.", "Its runs, timed or not, include those on the perfect crystal, and the semilocal search for the defect's structures."]}}